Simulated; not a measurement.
{"formula": "Cs2Pt(IO3)6", "space_group": "R-3", "property": "effective masses", "method": {"name": "r²SCAN without spin–orbit coupling or phonons, as the bare bands' conductivity masses, averaged over each edge's carriers at 300 K", "program": "The DFT code and BoltzTraP2 26.3.1"}, "notes": ["A carrier's mass is the harmonic mean over directions.", "The distance to the next band is the least at one k-point, among the states within 0.1 eV of the edge.", "Spin–orbit coupling on its heavy atoms can change the masses markedly.", "Coordinates of k are in the reciprocal axes of the conventional cell.", "The remaining notes are on the crystal's structure and ground state.", "In our tests on compounds of Rh, Ir, Pd, Pt or Au with oxygen or a halogen, the gap in r²SCAN was typically 30 to 50% narrower than HSE06's, which may itself be too wide.", "With spin–orbit coupling a gap in r²SCAN is usually too narrow, so it needn't be nearer the real one than the gap without."], "caution": "Some of these results are doubtful; see the notes after them.", "values": {"electron_mass_mₑ": 14, "electron_masses_by_direction_mₑ": {"in the ab plane": 14, "along c": 15}, "electron_density_of_states_mass_mₑ": 18, "effective_density_of_conduction_states_at_300_K_per_cm3": 1.9e+21, "conduction_bottom_at": "near k = (0.86, −0.16, 0.12)", "distance_to_the_next_conduction_band_eV": 0.0, "hole_mass_mₑ": 7.8, "hole_masses_by_direction_mₑ": {"in the ab plane": 7.6, "along c": 8.4}, "hole_density_of_states_mass_mₑ": 13, "effective_density_of_valence_states_at_300_K_per_cm3": 1.1e+21, "valence_top_at": "zone-boundary point k = (0.5, 0, 0.5)", "distance_to_the_next_valence_band_eV": 0.01}, "structure": {"cell": {"a": 11.678, "c": 11.729}, "sites": [["Cs", "6c", 0, 0, 0.3377], ["Pt", "3a", 0, 0, 0], ["I", "18f", 0.0278, 0.417, 0.7726], ["O", "18f", 0.0386, 0.5703, 0.3625], ["O", "18f", 0.0556, 0.5306, 0.1301], ["O", "18f", 0.0766, 0.9205, 0.1049]], "relaxed_in": "r²SCAN", "starting_structure": "a calculated one from the Materials Cloud three-dimensional crystals database, as copied in the data set Massive Atomic Diversity"}, "ground_state": {"method": "r²SCAN", "program": "dft", "energy_above_hull_meV_per_atom": 0, "magnetic_order": "none"}, "notes_on_the_results": {"notes": ["The conduction band comes within 0.02 eV of its bottom at the zone-boundary point k = (0.5, 0, 0.5) too.", "With spin–orbit coupling the valence top is at Γ, so the holes' masses may differ from these."], "on_the_method": {"known_error": "We have no test on bands as narrow as its electrons' and holes', whose masses depend strongly on the functional, and whose real carriers often hop as small polarons."}}, "run_times": {"this_property": ["r²SCAN single point with band energies, 5 runs (27 atoms, 3×3×3 k-mesh): from 12 s (bands at 26 k-points) to 53 s (bands at 320 k-points) on 16 vCPUs (AMD EPYC), summing to 2.5 min.", "r²SCAN single point with band energies (27 atoms, 3×3×3 k-mesh, bands at 1 k-point): 13 s on 4 vCPUs (AMD EPYC).", "BoltzTraP2, band interpolation and Boltzmann transport (27 atoms, 7 bands, 209 irreducible k-points): 4 s on 4 vCPUs (Intel Xeon).", "Together these used 42 vCPU-minutes."]}}